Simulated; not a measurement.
{"formula": "BaCuSn2", "space_group": "Cmcm", "property": "Bader charges", "method": {"name": "r²SCAN, with Bader's analysis of the density", "program": "our DFT code", "known_error": "In our tests on over 100 crystals, our DFT code's and VASP's mean charges of an element differed by 0.01 e in the median, and by about 0.3 e at most, in perchlorates, where our DFT code's match a calculation with all the electrons."}, "notes": ["Sites are numbered by element in the order of the structure's list, and are given only where an element's atoms differ by 0.05 e or more.", "A Bader charge is not an oxidation state: in a salt it's usually smaller, and in an alloy it also counts how the atoms share the space.", "Our own script averages the atoms' charges, and gives any maximum of the density on a bond between two like atoms of a non-metal or metalloid to those atoms.", "Electrons between the atoms, as in an electride, count as an atom's unless the density has a maximum there.", "The values leave out spin–orbit coupling."], "structure": {"cell": {"a": 4.833, "b": 19.423, "c": 4.673}, "sites": [["Ba", "4c", 0, 0.109, 0.25], ["Cu", "4c", 0, 0.3204, 0.25], ["Sn", "4c", 0, 0.4568, 0.25], ["Sn", "4c", 0, 0.7491, 0.25]], "relaxed_in": "r²SCAN", "starting_structure": "a calculated one from the Materials Project"}, "values": {"mean_charges_e": {"Ba": 1.24, "Cu": -0.37, "Sn": -0.43}, "charges_of_unlike_sites_e": {"Sn1": -0.64, "Sn2": -0.23}, "mean_basin_volumes_Å3": {"Ba": 27.7, "Cu": 18.8, "Sn": 31.6}}, "ground_state": {"method": "r²SCAN", "program": "our DFT code", "energy_above_hull_meV_per_atom": 25, "magnetic_order": "none"}, "run_times": {"this_property": ["Our DFT code, r²SCAN single point with Bader charges (8 atoms, 432 k-points): 33 s on 4 vCPUs (AMD EPYC)."]}}